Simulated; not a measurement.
{"formula": "Hf2ZrN", "space_group": "Cmmm", "property": "shifts of the vibrations at Γ with pressure", "method": {"name": "harmonic modes at Γ, from force constants by perturbation theory in r²SCAN, in cells with 2% less and more volume, with the shape and atoms relaxed", "program": "The DFT code, with our own scripts for the modes and their slopes", "known_error": "In our only test on a metal, Sb, the slope was nearly twice the measured one, while in 14 insulators without moments, half of 62 measured slopes, all under 10 cm⁻¹ per GPa, were met within 0.4."}, "notes": ["A Grüneisen parameter is −d ln ν/d ln V, and a slope is that times the frequency over the bulk modulus, both at zero pressure and 0 K.", "In our tests, two codes' Grüneisen parameters differed by up to 0.15 for lines above 170 cm⁻¹, and mostly by up to 0.4 for those from 90 to 150, and none under 90 was compared. For a line near 90 cm⁻¹ that pressure softens fast, they were −5.9 and −4.4.", "In our tests on 20 non-magnetic metals in r²SCAN, 1.5 times the k-points along each axis changed the highest line's Grüneisen parameter by 3% or less in 18, and by 10 and 14% in the other two.", "The k-points can move a metal's low modes far: in our tests a denser mesh raised one by half in one metal, and made a large imaginary one real in another.", "The values leave out spin–orbit coupling."], "caution": "Some of these results are doubtful; see the notes after them.", "values": {"highest_mode_slope_cm-1_per_GPa": 4.8, "highest_mode_gruneisen_parameter": 1.1, "least_gruneisen_parameter_of_modes_from_50_cm-1": 0.49, "modes": [{"frequency_cm-1": 119, "symmetry": "B3g", "allowed_in": "Raman", "gruneisen_parameter": 1.1, "slope_cm-1_per_GPa": 0.9, "kinetic_energy_and_motion": "Hf 100%"}, {"frequency_cm-1": 121, "symmetry": "B2u", "allowed_in": "infrared", "gruneisen_parameter": 2.8, "slope_cm-1_per_GPa": 2.3, "kinetic_energy_and_motion": "Zr 80%, Hf 19%"}, {"frequency_cm-1": 155, "symmetry": "B1g", "allowed_in": "Raman", "gruneisen_parameter": 1.7, "slope_cm-1_per_GPa": 1.9, "kinetic_energy_and_motion": "Hf 100%"}, {"frequency_cm-1": 174, "symmetry": "B3u", "allowed_in": "infrared", "gruneisen_parameter": 1.63, "slope_cm-1_per_GPa": 2.0, "kinetic_energy_and_motion": "Zr 76%, Hf 22%"}, {"frequency_cm-1": 175, "symmetry": "B1u", "allowed_in": "infrared", "gruneisen_parameter": 1.06, "slope_cm-1_per_GPa": 1.3, "kinetic_energy_and_motion": "Zr 80%, Hf 20%"}, {"frequency_cm-1": 188, "symmetry": "Ag", "allowed_in": "Raman", "gruneisen_parameter": 0.49, "slope_cm-1_per_GPa": 0.6, "kinetic_energy_and_motion": "Hf 100%"}, {"frequency_cm-1": 395, "symmetry": "B3u", "allowed_in": "infrared", "gruneisen_parameter": 1.41, "slope_cm-1_per_GPa": 3.9, "kinetic_energy_and_motion": "N 95%"}, {"frequency_cm-1": 535, "symmetry": "B2u", "allowed_in": "infrared", "gruneisen_parameter": 1.18, "slope_cm-1_per_GPa": 4.4, "kinetic_energy_and_motion": "N 97%; stretches Hf–N"}, {"frequency_cm-1": 617, "symmetry": "B1u", "allowed_in": "infrared", "gruneisen_parameter": 1.1, "slope_cm-1_per_GPa": 4.8, "kinetic_energy_and_motion": "N 97%; stretches Hf–N"}], "bulk_modulus_GPa": 143, "percent_change_of_axes_for_1_percent_of_volume": {"a": 0.38, "b": 0.34, "c": 0.28}}, "structure": {"cell": {"a": 4.859, "b": 9.08, "c": 3.2}, "sites": [["Hf", "4i", 0, 0.1615, 0], ["Zr", "2c", 0.5, 0, 0.5], ["N", "2d", 0, 0, 0.5]], "relaxed_in": "r²SCAN", "starting_structure": "a calculated one, made by putting other elements into a structure from the Materials Project or the Crystallography Open Database and relaxing it with the learned potential PET-OMat"}, "ground_state": {"method": "r²SCAN", "program": "dft", "energy_above_hull_meV_per_atom": 6, "magnetic_order": "none"}, "notes_on_the_results": {"notes": ["If it's really a metal, free electrons largely hide the infrared lines.", "A separate calculation of its harmonic spectrum, by frozen waves, found no imaginary mode at its own wavevectors."]}, "run_times": {"this_property": ["r²SCAN relaxation in a fixed cell, 6 runs (4 atoms, 3,000 k-points): from 6 s (1 step) to 36 s (3 steps) on 16 vCPUs, summing to 88 s.", "r²SCAN DFPT Γ-point phonons with their ground state, 3 runs (4 atoms, 3,000 k-points): 4.5 to 16 min each on 16 vCPUs, summing to 25 min.", "Together these used 7.1 vCPU-hours."]}}